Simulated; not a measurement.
{"formula": "TaW8", "space_group": "I4/mmm", "property": "electric field gradients and quadrupole couplings", "method": {"name": "r²SCAN", "program": "dft", "known_error": "In our tests on 74 crystals, 83 quadrupole couplings of various elements lay typically 10% from the measured ones, and within 25% four times in five, though small ones can be far off."}, "notes": ["The gradients are for atoms at rest. Vzz is the tensor's principal value of largest size. A coupling is the size of eQVzz/h, for the isotope's tabulated quadrupole moment Q (Stone, IAEA, INDC(NDS)-0833, 2021). A site's number counts its element's sites in the structure's order.", "Spin–orbit coupling is left out, which can move the gradients at and beside Ta and W. In our tests it moved some heavy elements' by next to nothing, and Bi's in Bi₂Se₃ by over half.", "We haven't compared a gradient at W1 and W2 with measurement, so the known error doesn't cover it."], "caution": "Some of these results are doubtful; see the notes after them.", "values": {"sites": {"Ta": {"Vzz_1e21_V_per_m2": -4.42, "asymmetry": 0.0, "Vzz_axis": "along c", "isotope": "181Ta", "quadrupole_coupling_size_MHz": 339, "highest_NQR_line_MHz": 72.6}, "W1": {"Vzz_1e21_V_per_m2": 1.41, "asymmetry": 0.07}, "W2": {"Vzz_1e21_V_per_m2": -2.41, "asymmetry": 0.75}}}, "structure": {"cell": {"a": 9.546, "c": 3.183}, "sites": [["Ta", "2a", 0, 0, 0], ["W", "8h", 0.3313, 0.3313, 0], ["W", "8i", 0.3339, 0, 0]], "relaxed_in": "r²SCAN", "starting_structure": "a calculated one from the Alexandria database"}, "ground_state": {"method": "r²SCAN", "program": "dft", "energy_above_hull_meV_per_atom": 0, "magnetic_order": "none"}, "notes_on_the_results": {"notes": ["By Löwdin's projections, Ta's d orbitals hold 4.10 electrons, and dxy + dx²−y² − (dxz + dyz)/2 − dz² is −0.02, with z along the axis of Vzz. These counts move charge from anions to cations, so they compare only between sites with like neighbours, and to about 0.03 electron. A positive imbalance makes Vzz more positive, but uneven p orbitals, which aren't counted, often outweigh it.", "At W1 and W2, a coarser mesh of k-points may change the gradient by up to a quarter, or by 0.04 × 10²¹ V/m² where it is small."]}, "run_times": {"this_property": ["r²SCAN single point with electric field gradients (9 atoms, 2,592 k-points): 11 s on 16 vCPUs (AMD EPYC).", "r²SCAN single point with electric field gradients (9 atoms, 1,280 k-points): 59 s on 4 vCPUs (Intel Xeon).", "r²SCAN single point (9 atoms, 648 k-points): 49 s on 4 vCPUs (Intel Xeon).", "Together these used 10 vCPU-minutes."]}}